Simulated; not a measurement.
{"formula": "ZrPd9Al2", "space_group": "P4/mmm", "property": "relaxed structure and formation energy", "method": {"name": "r²SCAN", "program": "dft", "known_error": "On alloys and other crystals with few anions or none in our tests, it missed measured formation enthalpies by 0.05 eV per atom and volumes by 1.5% on average. Its competing phases and elements may have used any of our builds. Put on one zero, their energies agreed within 0.13 meV per atom in nine of ten, but about one magnetic run in fifty ended in another state."}, "notes": ["A learned potential took the relaxation's first steps, and DFT finished it. No distortion of lower symmetry was looked for, except any that an order of spins or orbitals brings, so the crystal may be unstable against one.", "The hull is built from a list of measured and predicted phases of these elements, in the same method. Most of those were relaxed by a learned potential and then loosely by DFT, which in a few left the potential's cell as it was.", "In our tests the cohesive energies of 22 transition metals missed by 0.4 eV per atom on average, and a compound carries its elements' errors in proportion.", "The states at the Fermi level are averaged over about 0.1 eV.", "A label such as Pd1 counts that element's sites, in the structure's order.", "The formation energy is relative to ω-Zr (lower in r²SCAN than its usual form), fcc Pd (ferromagnetic in r²SCAN, unlike the real metal; the moments lower that metal by about 10 meV per Pd atom) and fcc Al.", "Our list of phases has no other structure of this formula, so none was compared."], "structure": {"cell": {"a": 3.947, "c": 11.568}, "sites": [["Zr", "1a", 0, 0, 0], ["Pd", "1c", 0.5, 0.5, 0], ["Pd", "2e", 0, 0.5, 0.5], ["Pd", "2h", 0.5, 0.5, 0.336], ["Pd", "4i", 0, 0.5, 0.1736], ["Al", "2g", 0, 0, 0.3418]], "relaxed_in": "r²SCAN", "before_relaxation": {"source": "a calculated one from the Alexandria database", "space_group": "P4/mmm", "cell": {"a": 3.976, "c": 11.722}, "sites": [["Zr", "1a", 0, 0, 0], ["Pd", "1c", 0.5, 0.5, 0], ["Pd", "2e", 0, 0.5, 0.5], ["Pd", "2h", 0.5, 0.5, 0.3361], ["Pd", "4i", 0, 0.5, 0.1736], ["Al", "2g", 0, 0, 0.3415]]}}, "values": {"formation_energy_eV_per_atom": -0.702, "energy_above_hull_meV_per_atom": 22, "cohesive_energy_eV_per_atom": 4.85, "band_gap_eV": 0.0, "states_at_fermi_level_per_eV_per_atom": 0.52, "unenhanced_sommerfeld_coefficient_mJ_per_K2_per_mol_of_atoms": 1.22, "density_g_per_cm3": 10.16, "volume_Å3_per_atom": 15.02, "magnetic_order": "none", "dimensions_of_bonding": 3, "is_polar": false, "nearest_neighbours_Å": {"Pd–Al": 2.69, "Pd–Pd": 2.73, "Zr–Pd": 2.79}, "neighbours": {"Zr": "12 Pd (4 at 2.79 and 8 at 2.82 Å) [cuboctahedron]", "Pd1": "4 Zr at 2.79 Å and 8 Pd at 2.82 Å [cuboctahedron]", "Pd2": "4 Al at 2.69 Å and 8 Pd (4 at 2.74 and 4 at 2.79 Å) [cuboctahedron]", "Pd3": "8 Pd (4 at 2.73 and 4 at 2.74 Å) and 4 Al at 2.79 Å [cuboctahedron]", "Pd4": "8 Pd (2 at 2.73, 4 at 2.79 and 2 at 2.82 Å), 2 Al at 2.77 Å and 2 Zr at 2.82 Å [cuboctahedron]", "Al": "12 Pd (4 at 2.69, 4 at 2.77 and 4 at 2.79 Å) [cuboctahedron]"}, "shortest_distances_of_other_pairs_Å": {"Al–Al": 3.66, "Zr–Zr": 3.95, "Zr–Al": 3.95}, "lowest_mixture_of_other_formulas": [{"formula": "ZrPd6Al", "space_group": "P4/mmm", "share_of_atoms": 0.444, "formation_energy_eV_per_atom": -0.757, "structure_is_from": "Alexandria"}, {"formula": "Pd5Al2", "space_group": "Pnma", "share_of_atoms": 0.389, "formation_energy_eV_per_atom": -0.731, "structure_is_by_analogy": true}, {"formula": "ZrPd5", "space_group": "Cmmm", "share_of_atoms": 0.167, "formation_energy_eV_per_atom": -0.617, "structure_is_by_analogy": true}], "energy_above_that_mixture_meV_per_atom": 22}, "notes_on_the_results": {"notes": ["The relaxed crystal is itself among the listed phases, one from Alexandria.", "No lower state came from starting with parallel spins."]}, "run_times": {"relaxation_and_ground_state": ["The learned potential PET-MAD, first guess at the structure, which DFT may not use (12 atoms): 10 s on 4 vCPUs (Intel Xeon).", "r²SCAN single point, 5 runs (12 atoms): from 7 s (243 k-points, light settings) to 12 s (486 k-points) on 4 vCPUs (AMD EPYC), summing to 50 s.", "r²SCAN relaxation (12 atoms, 196 k-points, 7 steps): 6 s on 16 vCPUs (AMD EPYC).", "r²SCAN single point with band energies (12 atoms, 256 k-points, bands at 126 k-points): 7 s on 16 vCPUs (AMD EPYC).", "Together these used 7.5 vCPU-minutes."]}}